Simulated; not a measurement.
{"formula": "Rb2BaLaF8", "space_group": "I-4m2", "property": "band gap", "method": {"name": "HSE06, without phonons or spin–orbit coupling", "program": "dft", "known_error": "We have no test on such magnets, and in our tests on 44 magnetic insulators of 3d metals HSE06 missed the measured gap by 0.7 eV on average."}, "notes": ["The least direct gap is taken within one spin.", "HSE06's band edges were sought on its k-mesh, at points where the ground state's bands lie at or near their edges, and where its own levels pointed to a narrower gap. So a place that symmetry doesn't fix is usually taken from those bands, and is only rough.", "Coordinates of k are in the reciprocal axes of the conventional cell.", "The remaining notes are on the crystal's structure and ground state.", "r²SCAN can give a metal moments that are too large, or that the real one lacks, and can choose the wrong order."], "caution": "The crystal's structure or ground state is in some doubt; see the notes after the results.", "values": {"band_gap_eV": 0.23, "gap_type": "indirect, but nearly direct", "valence_top_at": "near k = (0.2, 0, 0.33)", "conduction_bottom_at": "zone-boundary point k = (0, 0, 1)", "least_direct_gap_eV": 0.26, "least_direct_gap_at": "near k = (0.2, 0, 1)", "sizes_of_the_largest_moments_within_atomic_spheres_μB": {"F": 0.13}}, "structure": {"cell": {"a": 6.259, "c": 12.201}, "sites": [["Rb", "2a", 0, 0, 0], ["Rb", "2c", 0, 0.5, 0.25], ["Ba", "2b", 0, 0, 0.5], ["La", "2d", 0, 0.5, 0.75], ["F", "16j", 0.2108, 0.2663, 0.6324]], "relaxed_in": "r²SCAN", "starting_structure": "a calculated one from the Alexandria database"}, "ground_state": {"method": "r²SCAN", "program": "dft", "energy_above_hull_meV_per_atom": 80, "band_gap_eV": 0.0, "magnetic_order": "ferromagnetic", "kind_of_order_is_decided_in_this_method": false}, "notes_on_the_results": {"notes": ["Both edges belong to the minority spin.", "The remaining notes are on the crystal's structure and ground state.", "The magnetic order is undecided, since the lowest states are too close to rank with confidence.", "The ground state's Fermi level lies less than 0.1 eV below a gap of about 7.4 eV, with 1 hole between them for every 12 atoms. The crystal's carriers and moments are those of holes in its anions' p bands. A functional without exact exchange spreads such holes too far, and so can a hybrid on the same symmetric structure. A real crystal would probably trap them, on single anions or in bonds between two, and not be a magnetic metal."]}, "run_times": {"this_property": ["HSE06 single point with band energies, 2 runs (12 atoms, 75 k-points, spin-polarised): 55 s (bands at 6 k-points) and 83 s (bands at 13 k-points) on 16 vCPUs (Intel Xeon)."]}}